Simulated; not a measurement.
{"formula": "ZrMo2O8", "space_group": "C2/m", "property": "point defect", "of": {"defect": "Nb on Mo's site"}, "method": {"name": "r²SCAN+rVV10 supercell at one k-point, searched from several starting structures in PBEsol, relaxed in VASP, given its energies by single points in our DFT code, corrected for its size, and set against HSE06's band edges, with VASP's changes of energy in a larger supercell of 132 atoms", "program": "VASP 6.6.1 for the supercells' structures, with our DFT code for their energies, our DFT code for the band edges and the permittivity, and pydefect 0.10.1 for the correction", "known_error": "Twenty-four acceptors' levels were 0.26 eV from measured ones on average, and mostly too deep; formation energies were 0.5 eV off for Schottky and Frenkel pairs, nearly all in halides, and a like calculation of neutral oxygen vacancies was 0.8 eV off; those tests had no larger supercell, with which 21 acceptors' error fell from 0.22 to 0.16 eV. All those tests but the oxygen vacancies' had VASP's energies for the supercells, and not our DFT code's. The cells weren't relaxed again in our DFT code, which would usually change the energies only slightly. A capture's relaxation and emission peak are more sensitive to that."}, "notes": ["Charges from +3 to −1 were calculated, in a supercell of 66 atoms whose images lie 9.7 Å apart. There, at one mean-value k-point, away from Γ, VASP relaxed 25 defect structures with PBEsol, and then, with r²SCAN+rVV10, the best at each charge that the defect held. A relaxation stops, often at its first step in the second functional, once it is predicted to gain under 4 meV more in the first or 8 meV in the second, and that gain is counted. One that runs out of steps may have up to 50 meV left. The size correction (after Kumagai and Oba) uses a static permittivity of 10 to 24 by axis.", "Where Nb has a partly filled d or f shell, its levels are less sure, since r²SCAN misplaces such a shell.", "The remaining notes are on the crystal's structure and ground state.", "In a wide-gap oxide of Ti, V, Nb, Ta, Mo or W, the gap in r²SCAN+rVV10 is typically 0 to 15% below the measured edge of absorption, by our tests."], "caution": "Some of these results are doubtful; see the notes after them.", "values": {"host_band_gap_eV": 4.29, "stable_charges": null, "transition_levels": [{"charges": "+3/+2", "above_valence_band_eV": 0.45, "below_conduction_band_eV": 3.84}, {"charges": "+2/+1", "above_valence_band_eV": null, "below_conduction_band_eV": null}, {"charges": "+1/-1", "above_valence_band_eV": null, "below_conduction_band_eV": null}], "formation_energy_with_fermi_level_at_valence_band_top_eV": {"+3": -0.78, "+2": -0.33, "+1": null, "0": 2.61, "-1": 3.71}, "formation_energy_with_fermi_level_in_mid_gap_eV": 1.56, "growth_for_these_energies": {"favours_the_defect": "most", "chemical_potentials_from_elements_at_0_K_eV": {"Nb": -7.51, "Mo": -5.08}, "in_equilibrium_with": ["the phases into which the crystal would decompose, in its place", "O₂ gas at 1000 K and 1 bar", "solid ZrO₂ from the Materials Project", "solid Nb₂O₅ from the Materials Project"]}, "unpaired_electrons": {"+3": 0, "+2": 1, "+1": 0, "-1": 0}, "capture_of_a_carrier": {"charge_before": 0, "captures": "electron", "zero_phonon_line_eV": 3.19, "relaxation_energy_eV": 1.15, "mean_phonon_energy_meV": 76, "huang_rhys_factor": 15.1, "classical_barrier_to_nonradiative_capture_eV": 0.91, "emission_peak_if_radiative_eV": 2.04, "emission_width_at_300_K_eV": 0.73}}, "structure": {"cell": {"a": 9.713, "b": 6.024, "c": 5.383, "beta": 94.35}, "sites": [["Zr", "2a", 0, 0, 0], ["Mo", "4i", 0.3452, 0, 0.3172], ["O", "4i", 0.1612, 0, 0.284], ["O", "4i", 0.3882, 0, 0.6325], ["O", "8j", 0.107, 0.2446, 0.8243]], "relaxed_in": "r²SCAN+rVV10", "starting_structure": "a calculated one from the Materials Project"}, "ground_state": {"method": "r²SCAN+rVV10", "program": "our DFT code", "energy_above_hull_meV_per_atom": 26, "magnetic_order": "none"}, "notes_on_the_results": {"notes": ["Aligned by the mean electrostatic potential, HSE06's valence-band top lies 0.64 eV below r²SCAN+rVV10's, and its conduction-band bottom 0.34 eV above r²SCAN+rVV10's, whose gap is 3.30 eV with the supercell's settings. Unless it is said below, a deep level stays put while those edges move, so its depth changes by that edge's shift.", "The formation energies and levels are from single points in our DFT code with r²SCAN+rVV10, at the same k-point, on the structures that VASP relaxed: the perfect cell's and the defect's at charges of +3, +2, +1, 0 and −1. The elements' energies are our DFT code's too, as the chemical potentials are. The structures, the spins, the orbitals that decide which states count, the changes in the larger supercell and the relaxation that follows a capture are VASP's. So are r²SCAN's own gap and band edges above, and the energy by which the perfect crystal traps a carrier, which therefore compares only roughly with the energies here.", "With r²SCAN+rVV10, VASP also relaxed the states that are stable or nearly so in a larger supercell, of 132 atoms whose images lie 12.3 Å apart, and corrected them likewise. That changed their energies by +0.10 eV at +3, +0.07 eV at +2, +0.04 eV at +1, −0.01 eV at 0 and +0.02 eV at −1. The results include those changes, while the structures, the relaxation that follows a capture and any other state's energy are the first cell's. Counting from the valence-band top, the first cell alone gave (+3/+2) at 0.48 eV; (+2/−1) at 1.36 eV. Not all of that is settled.", "At a charge of −1, it has 4 O at 1.83 to 1.89 Å, where Mo had 4 O at 1.72 to 1.79 Å. At a charge of +2, with one unpaired electron and 91% of the atoms' spin on two O, it has 5 O at 1.80 to 2.12 Å, where Mo had 4 O at 1.72 to 1.79 Å, and lies 0.6 Å off the site, and one O atom has moved 1.3 Å off its site. At a charge of +3, it has 4 O at 1.80 to 2.09 Å, where Mo had 4 O at 1.72 to 1.79 Å (of which 1 O is now 2.40 Å away), and lies 1.4 Å off the site, and one O atom has moved 1.5 Å off its site.", "These energies put the crystal 20 meV per atom above its competing phases of other formulas, which is within the functional's error, so it is taken as level with them, which narrows the chemical potentials' range or fixes them.", "At a charge of 0 the defect can capture an electron from the conduction-band bottom, which frees 3.19 eV. The atoms then move, by 1.9 amu^½ Å in mass-weighted distance, and give 1.15 eV to phonons, so the emission peaks at 2.04 eV. Of that relaxation, 0.32 eV is the correction for the cell's size, mostly for the ions' polarisation beyond it. The motion and its forces are only those within the cell. By the forces that set off that motion, the phonons' mean energy is 76 meV, and so the Huang–Rhys factor is 15. That makes the band 0.70 eV wide at half its height in the cold, and 0.73 eV at 300 K. The two states' parabolas cross 0.91 eV up, which is the classical barrier to capture without light. Any error in HSE06's gap passes into these energies. This capture is at the level (0/−1), 1.10 eV above the valence-band top and 3.19 eV below the conduction-band bottom. That isn't among the levels above, since the state at a charge of 0 misses being stable by 0.25 eV where it comes nearest. In that state, with one unpaired electron and 69% of the atoms' spin on one O, it has 4 O at 1.84 to 2.01 Å, where Mo had 4 O at 1.72 to 1.79 Å. Stiff modes rule the phonons' mean energy, so the Huang–Rhys factor is a lower bound. The electron is taken from its band's edge, though by this method it first traps itself in this crystal, by 0.34 eV, which would lower the zero-phonon line by as much. In our tests in GaN, this method's emission peaks were 0.15 to 0.9 eV too low.", "The closed shell at a charge of +1 came out unstable beside a stable open one, from whose structure it wasn't started. So a lower form or spin of it may have been missed, and its energy and levels aren't settled.", "These numbers aren't settled, and are only for information. The charges that came out stable are +3, +2 and −1. With the Fermi level at the valence-band top, the formation energy came out at 1.31 eV at a charge of +1. Counted from the valence-band top, the runs put the level (+2/−1) at 1.35 eV.", "O₂ is taken as no richer than at 1000 K and 1 bar, and all else is at 0 K. With the Fermi level less than 0.26 eV above the valence-band top, or less than 0.58 eV below the conduction-band bottom, its energy is below zero, so it would form until it had pushed the Fermi level back.", "The level (+3/+2) lies inside r²SCAN's own valence band, and would leave the gap if it moved with that edge to HSE06's. By this method, the last hole at a charge of +3 is bound hardly more deeply, if at all, than one that traps itself in the perfect crystal, which gains 0.69 eV with its self-interaction avoided. So it may belong or pass to the host, and that charge may not be stable. Its structure at a charge of +1 isn't described here, and may differ by bonds that are broken or made. This Nb has no valence electron left to give once the defect's charge is −1, so at +3 the further holes are on the host's atoms, some of which may have formed a new bond. Only the nearest neighbours are listed, so longer bonds may be left out. In such a compound of Mo, HSE06's gap may be too wide as well as too narrow, and the levels' depths err with it. The edges' error also passes into the formation energies of charged states, and of those with a shallow or localised carrier.", "The remaining notes are on the crystal's structure and ground state.", "The crystal's relaxation moved far from the starting structure.", "The crystal lies 26 meV per atom above another structure of this formula, a measured one (COD 1540280) in space group C2/c."]}, "run_times": {"this_property": ["Our DFT code, r²SCAN single point, 2 runs (11 atoms): 8 s (72 k-points) and 14 s (240 k-points) on 4 vCPUs (AMD EPYC).", "Our DFT code, r²SCAN single point with band energies (11 atoms, 72 k-points, bands at 123 k-points): 7 s on 16 vCPUs (AMD EPYC).", "Our DFT code, r²SCAN single point with band energies, 2 runs (11 atoms): 8 s (135 k-points, bands at 4 k-points) and 9 s (72 k-points, bands at 19 k-points) on 4 vCPUs (AMD EPYC).", "Our DFT code, HSE06 single point with band energies (11 atoms, 36 k-points, bands at 5 k-points): 49 s on 16 vCPUs (AMD EPYC).", "Our DFT code, r²SCAN DFPT Γ-point phonons, permittivity and Born charges with their ground state (11 atoms, 72 k-points, further k-points of its own for the field's response): 19 s on 16 vCPUs (AMD EPYC).", "pydefect, finite-size charge corrections, 32 runs: 2 to 3 s each on 4 vCPUs, summing to 71 s.", "Our DFT code, r²SCAN+rVV10 single point, 6 runs (66 atoms, 1 k-point): from 17 s (charged cell) to 35 s (spin-polarised) on 4 vCPUs (Intel Xeon), summing to 2.3 min.", "Our DFT code, r²SCAN+rVV10 single point with band energies (11 atoms, 135 k-points, bands at 4 k-points): 9 s on 4 vCPUs (Intel Xeon).", "Its runs, timed or not, include those on the perfect crystal, and any on an element, but not those behind its hull of competing phases."]}}